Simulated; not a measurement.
{"formula": "Nb2MnSi2", "space_group": "P4/mbm", "property": "Bader charges", "method": {"name": "r²SCAN, with Bader's analysis of the density", "program": "our DFT code", "known_error": "In our tests on over 100 crystals, our DFT code's and VASP's mean charges of an element differed by 0.01 e in the median, and by about 0.3 e at most, in perchlorates, where our DFT code's match a calculation with all the electrons."}, "notes": ["A Bader charge is not an oxidation state: in a salt it's usually smaller, and in an alloy it also counts how the atoms share the space.", "Our own script averages the atoms' charges, and gives any maximum of the density on a bond between two like atoms of a non-metal or metalloid to those atoms.", "Electrons between the atoms, as in an electride, count as an atom's unless the density has a maximum there.", "The remaining notes are on the crystal's structure and ground state.", "r²SCAN can give a metal moments that are too large, or that the real one lacks, and can choose the wrong order."], "caution": "The crystal's structure or ground state is in some doubt; see the notes after the results.", "structure": {"cell": {"a": 6.49, "c": 3.558}, "sites": [["Nb", "4g", 0.1722, 0.6722, 0], ["Mn", "2b", 0, 0, 0.5], ["Si", "4h", 0.3707, 0.8707, 0.5]], "relaxed_in": "r²SCAN", "starting_structure": "a calculated one from the Alexandria database"}, "values": {"mean_charges_e": {"Nb": 0.87, "Mn": 0.32, "Si": -1.03}, "mean_basin_volumes_Å3": {"Nb": 14.7, "Mn": 13.1, "Si": 16.2}}, "ground_state": {"method": "r²SCAN", "program": "our DFT code", "energy_above_hull_meV_per_atom": 12, "magnetic_order": "antiferromagnetic"}, "notes_on_the_results": {"notes": ["The remaining notes are on the crystal's structure and ground state.", "In its magnetic order, a distortion shifts atoms by up to 0.02 Å, which is averaged out in the structure that is given."]}, "run_times": {"this_property": ["Our DFT code, r²SCAN single point with Bader charges (40 atoms, 144 k-points, spin-polarised): 2.2 min on 16 vCPUs (Intel Xeon)."]}}